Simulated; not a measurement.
{"formula": "TaNb2Ir", "space_group": "P4_2/mmc", "property": "surface energy and work function", "of": {"face": "(1 0 0)", "terminations": ["half a plane of Nb, with Ta2Ir at 1.28 Å beneath it as cut", "half a plane of Nb, with Nb2Ir at 1.29 Å beneath it as cut"]}, "method": {"name": "r²SCAN on a slab", "program": "dft", "known_error": "In our r²SCAN tests, work functions were 0.2 eV too low on average and up to 0.7 (37 faces of 16 crystals), and five elements' mean surface energies within 21% of measurement; compounds' are untested."}, "notes": ["The surface stress is rough: in our test on one face of a metal, it went from 0.8 to 1.9 N/m with the mesh and the thickness.", "The cut leaves half of one plane on each side, and a face that ends in a whole plane can have very different values.", "The slab's two sides differ, so its energy and stress are their means, and any pair of numbers is in the order of the terminations.", "The slab is bare and stoichiometric. A learned potential (PET-OMat) chose its cut and starting positions, from which r²SCAN relaxed it, with its middle held. A reconstruction may have been missed, and no other thickness was tried.", "The values leave out spin–orbit coupling."], "values": {"mean_surface_energy_J_per_m2": 2.91, "work_function_eV": [4.21, 4.13], "mean_tensile_surface_stress_averaged_over_directions_N_per_m": 3.1, "outer_atoms_move_out_from_slab_middle_A": [{"Nb": -0.11}, {"Nb": -0.17}]}, "structure": {"cell": {"a": 5.13, "c": 5.181}, "sites": [["Ta", "2e", 0, 0, 0.25], ["Nb", "4k", 0.2492, 0.5, 0.5], ["Ir", "2c", 0, 0.5, 0]], "relaxed_in": "r²SCAN", "starting_structure": "a calculated one from the Open Quantum Materials Database", "slab": {"atoms": 48, "thickness_A": 15.4, "surface_cell": {"a": 5.18, "b": 10.26, "gamma": 90.0}}}, "ground_state": {"method": "r²SCAN", "program": "dft", "energy_above_hull_meV_per_atom": 0, "magnetic_order": "none"}, "notes_on_the_results": {"notes": ["The cut breaks 22.6 Ta–Nb (3.14 Å), 15.1 Nb–Ir (2.87 to 2.89 Å), 11.3 Nb–Nb (2.56 to 3.17 Å) and 7.5 Ta–Ir (2.87 Å) bonds per nm², for the two new faces together.", "Another cut of this face gives 2.84 J/m², as the mean of its two sides."]}, "run_times": {"this_property": ["The learned potential PET-OMat, first guess at the structure, which DFT may not use (8 atoms): 10 s on 4 vCPUs (AMD EPYC).", "The learned potential PET-OMat, screening and relaxations of candidate slabs, 3 runs (at most 112 atoms): from 36 s (1 face) to 4.0 min (12 faces) on 16 vCPUs, summing to 5.2 min.", "r²SCAN relaxation in a fixed cell, 7 runs (cell with vacuum): from 64 s (24 atoms, 56 k-points, 6 steps) to 3.2 min (48 atoms, 24 k-points, 8 steps) on 16 vCPUs (Intel Xeon), summing to 12 min.", "r²SCAN single point, 11 runs: from 19 s (16 atoms, 832 k-points) to 4.2 min (48 atoms, 66 k-points, cell with vacuum) on 16 vCPUs, summing to 13 min.", "r²SCAN single point, 3 runs (8 atoms): from 51 s (1,573 k-points) to 2.2 min (1,584 k-points) on 4 vCPUs (Intel Xeon), summing to 4.5 min.", "Together these used 8.4 vCPU-hours.", "These runs were for 7 cuts of its faces together."]}}